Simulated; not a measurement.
{"formula": "Sr2BiGeSe5", "space_group": "Cmc2_1", "property": "electric field gradients and quadrupole couplings", "method": {"name": "r²SCAN+rVV10", "program": "dft", "known_error": "In our tests on 74 crystals, 83 quadrupole couplings of various elements lay typically 10% from the measured ones, and within 25% four times in five, though small ones can be far off."}, "notes": ["The gradients are for atoms at rest. Vzz is the tensor's principal value of largest size. A coupling is the size of eQVzz/h, for the isotope's tabulated quadrupole moment Q (Stone, IAEA, INDC(NDS)-0833, 2021, and for Bi arXiv:2503.19488). A site's number counts its element's sites in the structure's order. The gradients are calculated with harder PAW data than usual, which can change the gradients at elements other than Bi by about a tenth.", "Spin–orbit coupling is left out, which can move the gradients at and beside Bi. In our tests it moved some heavy elements' by next to nothing, and Bi's in Bi₂Se₃ by over half."], "caution": "Some of these results are doubtful; see the notes after them.", "values": {"sites": {"Sr1": {"Vzz_1e21_V_per_m2": 2.62, "asymmetry": 0.46, "isotope": "87Sr", "quadrupole_coupling_size_MHz": 19.3, "highest_NQR_line_MHz": 3.16}, "Sr2": {"Vzz_1e21_V_per_m2": -4.15, "asymmetry": 0.49, "isotope": "87Sr", "quadrupole_coupling_size_MHz": 30.6, "highest_NQR_line_MHz": 5.0}, "Bi": {"Vzz_1e21_V_per_m2": -23.1, "asymmetry": 0.15, "Vzz_axis": "towards a neighbouring Se", "isotope": "209Bi", "quadrupole_coupling_size_MHz": 236, "highest_NQR_line_MHz": 39.3}, "Ge": {"Vzz_1e21_V_per_m2": -6.42, "asymmetry": 0.55, "isotope": "73Ge", "quadrupole_coupling_size_MHz": 30.4, "highest_NQR_line_MHz": 4.94}, "Se1": {"Vzz_1e21_V_per_m2": 34.1, "asymmetry": 0.15}, "Se2": {"Vzz_1e21_V_per_m2": -19.4, "asymmetry": 0.65}, "Se3": {"Vzz_1e21_V_per_m2": 15.9, "asymmetry": 0.2}, "Se4": {"Vzz_1e21_V_per_m2": 21.8, "asymmetry": 0.02}, "Se5": {"Vzz_1e21_V_per_m2": 27.4, "asymmetry": 0.12}}}, "structure": {"cell": {"a": 4.415, "b": 18.163, "c": 12.443}, "sites": [["Sr", "4a", 0, 0.114, 0], ["Sr", "4a", 0, 0.1205, 0.3558], ["Bi", "4a", 0, 0.2059, 0.6532], ["Ge", "4a", 0, 0.449, 0.2526], ["Se", "4a", 0, 0.0301, 0.671], ["Se", "4a", 0, 0.289, 0.9997], ["Se", "4a", 0, 0.3201, 0.3189], ["Se", "4a", 0, 0.3553, 0.677], ["Se", "4a", 0, 0.495, 0.9264]], "relaxed_in": "r²SCAN+rVV10", "starting_structure": "a calculated one from the Alexandria database"}, "ground_state": {"method": "r²SCAN+rVV10", "program": "dft", "energy_above_hull_meV_per_atom": 26, "magnetic_order": "none"}, "notes_on_the_results": {"notes": ["Among the atoms of Bi, Vzz lies along 2 different directions.", "By Löwdin's projections, Bi's p orbital along the axis of Vzz holds 0.78 electrons, and the two across it 0.74 each on average. These counts move charge from anions to cations, so they compare only between sites with like neighbours, and to about 0.03 electron. In our tests an imbalance of under 0.2 electron followed the gradient poorly.", "At Sr1, Sr2, Ge, Se1, Se2, Se3, Se4 and Se5, a coarser mesh of k-points may change the gradient by up to a quarter, or by 0.04 × 10²¹ V/m² where it is small.", "The remaining notes are on the crystal's structure and ground state.", "Spin–orbit coupling takes the ground state's density of states at the Fermi level from 0.05 to 0.12 per eV per atom."]}, "run_times": {"this_property": ["r²SCAN+rVV10 single point with electric field gradients, 2 runs (18 atoms, 800 eV cutoff): 93 s (180 k-points) and 2.2 min (432 k-points) on 16 vCPUs (AMD EPYC).", "r²SCAN+rVV10 single point (18 atoms, 180 k-points): 61 s on 16 vCPUs (AMD EPYC).", "Together these used 76 vCPU-minutes."]}}